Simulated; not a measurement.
{"formula": "Hf2ZrGa2", "space_group": "P4/mbm", "property": "plasma frequency and Fermi velocity", "method": {"name": "r²SCAN", "program": "The DFT code and BoltzTraP2 26.3.1", "known_error": "In our tests on 28 metals, its plasma frequencies missed the measured ones by 13% in the median and were mostly too high, most of all in the magnets Fe and FeSn, at 1.7 and 2.6 times the measured."}, "notes": ["BoltzTraP2 interpolated the bands from 364 irreducible k-points. The sums over the Fermi surface are at 300 K, without spin–orbit coupling. The plasma frequency is Drude's, unscreened. All electrons are taken to have one mean free path λ, which isn't calculated. Correlations that make electrons heavier are left out.", "These are the figures of the magnetic order that is given, and can change much with that order."], "caution": "The crystal's structure or ground state is in some doubt; see the notes after the results.", "structure": {"cell": {"a": 7.278, "c": 3.666}, "sites": [["Hf", "4g", 0.177, 0.677, 0], ["Zr", "2b", 0, 0, 0.5], ["Ga", "4h", 0.3778, 0.8778, 0.5]], "relaxed_in": "r²SCAN", "starting_structure": "a calculated one from the Alexandria database"}, "values": {"plasma_frequency_eV": 2.55, "rms_fermi_velocity_1e5_m_per_s": 2.7, "resistivity_times_mean_free_path_1e-16_ohm_m2": 21.8, "lowest_plasma_frequency_eV": 2.2, "highest_plasma_frequency_eV": 2.71, "resistivity_times_mean_free_path_along_best_axis_1e-16_ohm_m2": 19.4, "resistivity_times_mean_free_path_along_worst_axis_1e-16_ohm_m2": 28.7}, "ground_state": {"method": "r²SCAN", "program": "dft", "energy_above_hull_meV_per_atom": 38, "magnetic_order": "antiferromagnetic"}, "notes_on_the_results": {"notes": ["The plasma frequency is 2.71 eV in the ab plane and 2.20 along c, with a root mean square of 2.55. On their own k-mesh, these sums have 0.66 states per eV and atom at the Fermi level.", "The resistivity times λ is 19.4 × 10⁻¹⁶ Ω m² in the ab plane and 28.7 along c, with a harmonic mean of 21.8.", "The remaining notes are on the crystal's structure and ground state.", "DFT often gives a metal weak moments that the real one lacks, so this one's may not be real."]}, "run_times": {"this_property": ["r²SCAN single point with band energies, 7 runs (20 atoms, 250 k-points, spin-polarised): from 50 s (bands at 30 k-points) to 3.6 min (bands at 320 k-points) on 16 vCPUs, summing to 15 min.", "BoltzTraP2, band interpolation and Boltzmann transport, 4 runs (20 atoms): from 4 s (30 bands, 30 irreducible k-points) to 6 s (32 bands, 364 irreducible k-points) on 4 vCPUs, summing to 19 s.", "Together these used 3.9 vCPU-hours."]}}